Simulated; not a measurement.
{"series": "Permittivity and gap: rutile TiO₂ with 2 Y for Ti and 1 O vacancy in 8 formula units, in the lowest arrangement found, as a (110) film under biaxial strain", "what_changes": "the strain", "about": "These values are gathered from the members' own records, and the series may have further members that aren't given here. A pair of members is compared in the methods that have both. The methods disagree on it if two put it in opposite orders, each by more than any stated margin, and it's otherwise too close to tell if one is within that margin. Signs are counted likewise. A percentage is null where the mean size is within the margin. Agreement between methods doesn't show that they're right.", "quantities": [{"quantity": "1000 over the static permittivity normal to the film", "methods_and_checks": ["DFT in VASP at 0 K, in small ordered cells, from structures that the learned potential PET-MAD proposed. Each functional has its own relaxations. A ferroelectric cell's permittivity is that of one frozen domain. So a dopant or strain that makes it more polar can lower it here, and yet raise it at room temperature, by bringing the Curie point nearer. No such permittivity has a check against measurements. Of the checks against measurements that bear on such cells, r²SCAN+rVV10 passed 1 and missed 4, as the members' records say. It missed the check of changes with doping and alloying. A doped cell is one arrangement in one shape of cell, either of which can decide the sign of a change. Undoped rutile TiO₂ is much too soft here. Its permittivity in r²SCAN+rVV10 is about 270 along a and 440 along c, against a measured 90 and 167 at room temperature, and 115 and 251 at 4 K (Samara and Peercy). So it probably turns polar too readily with strain or dopants. In PBEsol even the stress-free crystal distorts, by its vibration at (½, ½, ¼), which the real one doesn't."], "members": [{"member": "−2%", "note": "As the cell repeats, its added Y atoms form endless sheets of sites under 4.7 Å apart. By formal charges, its ions' shifts give a polarisation in µC/cm² of 9.3 in r²SCAN+rVV10, 7.5 in PBEsol and 7.7 in the LDA. Its own record lists a doubt.", "r²SCAN+rVV10": 67.4, "PBEsol": 62.0, "LDA": 64.5}, {"member": "0%", "note": "As the cell repeats, its added Y atoms form endless sheets of sites under 4.7 Å apart. By formal charges, its ions' shifts give a polarisation in µC/cm² of 10.5 in r²SCAN+rVV10, 10.3 in PBEsol and 9.7 in the LDA. Its own record lists a doubt.", "r²SCAN+rVV10": 73.5, "PBEsol": 70.7, "LDA": 71.8}, {"member": "+2%", "note": "As the cell repeats, its added Y atoms form endless sheets of sites under 4.7 Å apart. By formal charges, its ions' shifts give a polarisation in µC/cm² of 10 in r²SCAN+rVV10, 9.9 in PBEsol and 8.8 in the LDA. Its own record lists a doubt.", "r²SCAN+rVV10": 72.0, "PBEsol": 70.0, "LDA": 68.9}], "agreement": {"margin": 0.7, "all methods": {"on_each_member's_sign": {"agree": 3, "disagree": 0}, "on_each_pair's_order": {"agree": 2, "disagree": 0, "too_close_to_tell": 1}}, "PBEsol against r²SCAN+rVV10": {"on_each_member's_sign": {"agree": 3, "disagree": 0}, "on_each_pair's_order": {"agree": 2, "disagree": 0, "too_close_to_tell": 1}, "mean_difference": -3.4, "mean_absolute_difference_as_percent_of_the_mean_size": 4.8, "mean_absolute_difference_in_changes_between_members_as_percent_of_their_mean_size": 55.7}, "LDA against r²SCAN+rVV10": {"on_each_member's_sign": {"agree": 3, "disagree": 0}, "on_each_pair's_order": {"agree": 3, "disagree": 0}, "mean_difference": -2.57, "mean_absolute_difference_as_percent_of_the_mean_size": 3.6, "mean_absolute_difference_in_changes_between_members_as_percent_of_their_mean_size": 23.0}}}, {"quantity": "1000 over the mean static permittivity", "methods_and_checks": ["DFT in VASP at 0 K, in small ordered cells, from structures that the learned potential PET-MAD proposed. Each functional has its own relaxations. A ferroelectric cell's permittivity is that of one frozen domain. So a dopant or strain that makes it more polar can lower it here, and yet raise it at room temperature, by bringing the Curie point nearer. No such permittivity has a check against measurements. Of the checks against measurements that bear on such cells, r²SCAN+rVV10 passed 1 and missed 4, as the members' records say. It missed the check of changes with doping and alloying. A doped cell is one arrangement in one shape of cell, either of which can decide the sign of a change. Undoped rutile TiO₂ is much too soft here. Its permittivity in r²SCAN+rVV10 is about 270 along a and 440 along c, against a measured 90 and 167 at room temperature, and 115 and 251 at 4 K (Samara and Peercy). So it probably turns polar too readily with strain or dopants. In PBEsol even the stress-free crystal distorts, by its vibration at (½, ½, ¼), which the real one doesn't."], "members": [{"member": "−2%", "note": "As the cell repeats, its added Y atoms form endless sheets of sites under 4.7 Å apart. By formal charges, its ions' shifts give a polarisation in µC/cm² of 9.3 in r²SCAN+rVV10, 7.5 in PBEsol and 7.7 in the LDA. In PBEsol a direction is too flat to resolve, so the value may be as low as 0. Its own record lists a doubt.", "r²SCAN+rVV10": 31.8, "PBEsol": 28.1, "LDA": 32.8}, {"member": "0%", "note": "As the cell repeats, its added Y atoms form endless sheets of sites under 4.7 Å apart. By formal charges, its ions' shifts give a polarisation in µC/cm² of 10.5 in r²SCAN+rVV10, 10.3 in PBEsol and 9.7 in the LDA. Its own record lists a doubt.", "r²SCAN+rVV10": 29.1, "PBEsol": 28.3, "LDA": 30.8}, {"member": "+2%", "note": "As the cell repeats, its added Y atoms form endless sheets of sites under 4.7 Å apart. By formal charges, its ions' shifts give a polarisation in µC/cm² of 10 in r²SCAN+rVV10, 9.9 in PBEsol and 8.8 in the LDA. Its own record lists a doubt.", "r²SCAN+rVV10": 18.0, "PBEsol": 17.1, "LDA": 20.6}], "agreement": {"margin": 0.4, "all methods": {"on_each_member's_sign": {"agree": 3, "disagree": 0}, "on_each_pair's_order": {"agree": 2, "disagree": 0, "too_close_to_tell": 1}}, "PBEsol against r²SCAN+rVV10": {"on_each_member's_sign": {"agree": 3, "disagree": 0}, "on_each_pair's_order": {"agree": 2, "disagree": 0, "too_close_to_tell": 1}, "mean_difference": -1.8, "mean_absolute_difference_as_percent_of_the_mean_size": 6.8, "mean_absolute_difference_in_changes_between_members_as_percent_of_their_mean_size": 21.0}, "LDA against r²SCAN+rVV10": {"on_each_member's_sign": {"agree": 3, "disagree": 0}, "on_each_pair's_order": {"agree": 3, "disagree": 0}, "mean_difference": 1.77, "mean_absolute_difference_as_percent_of_the_mean_size": 6.7, "mean_absolute_difference_in_changes_between_members_as_percent_of_their_mean_size": 11.6}}}, {"quantity": "the permittivity between fields of ±1 MV/cm normal to the film", "methods_and_checks": ["DFT in VASP at 0 K, in small ordered cells, from structures that the learned potential PET-MAD proposed. Each functional has its own relaxations. Of the checks against measurements that bear on such cells, r²SCAN+rVV10 passed none and missed 1, as the members' records say. A doped cell is one arrangement in one shape of cell, either of which can decide the sign of a change."], "members": [{"member": "−2%", "note": "As the cell repeats, its added Y atoms form endless sheets of sites under 4.7 Å apart. Its own record lists a doubt.", "r²SCAN+rVV10": 14.9, "PBEsol": 16.2, "LDA": 15.5}, {"member": "0%", "note": "As the cell repeats, its added Y atoms form endless sheets of sites under 4.7 Å apart. Its own record lists a doubt.", "r²SCAN+rVV10": 13.6, "PBEsol": 14.1, "LDA": 13.9}, {"member": "+2%", "note": "As the cell repeats, its added Y atoms form endless sheets of sites under 4.7 Å apart. Its own record lists a doubt.", "r²SCAN+rVV10": 13.9, "PBEsol": 14.3, "LDA": 14.5}], "agreement": {"margin": 0.4, "all methods": {"on_each_member's_sign": {"agree": 3, "disagree": 0}, "on_each_pair's_order": {"agree": 2, "disagree": 0, "too_close_to_tell": 1}}, "PBEsol against r²SCAN+rVV10": {"on_each_member's_sign": {"agree": 3, "disagree": 0}, "on_each_pair's_order": {"agree": 2, "disagree": 0, "too_close_to_tell": 1}, "mean_difference": 0.733, "mean_absolute_difference_as_percent_of_the_mean_size": 5.2, "mean_absolute_difference_in_changes_between_members_as_percent_of_their_mean_size": 69.2}, "LDA against r²SCAN+rVV10": {"on_each_member's_sign": {"agree": 3, "disagree": 0}, "on_each_pair's_order": {"agree": 2, "disagree": 0, "too_close_to_tell": 1}, "mean_difference": 0.5, "mean_absolute_difference_as_percent_of_the_mean_size": 3.5, "mean_absolute_difference_in_changes_between_members_as_percent_of_their_mean_size": 23.1}}}, {"quantity": "the gap, in eV", "methods_and_checks": ["DFT in VASP at 0 K, in small ordered cells, from structures that the learned potential PET-MAD proposed. Each functional has its own relaxations, but for the hybrids and any G₀W₀, which are on the r²SCAN+rVV10 structures. Of the checks against measurements that bear on such cells, HSE06 passed 1 and missed none, as the members' records say. A doped cell is one arrangement in one shape of cell, either of which can decide the sign of a change."], "members": [{"member": "−2%", "note": "As the cell repeats, its added Y atoms form endless sheets of sites under 4.7 Å apart. Its own record lists a doubt.", "r²SCAN+rVV10": 3.12, "PBEsol": 2.78, "LDA": 2.71, "HSE06": 4.35, "dielectric-dependent hybrid": 4.47}, {"member": "0%", "note": "As the cell repeats, its added Y atoms form endless sheets of sites under 4.7 Å apart. Its own record lists a doubt.", "r²SCAN+rVV10": 2.96, "PBEsol": 2.57, "LDA": 2.54, "HSE06": 4.18, "dielectric-dependent hybrid": 4.26}, {"member": "+2%", "note": "As the cell repeats, its added Y atoms form endless sheets of sites under 4.7 Å apart. Its own record lists a doubt.", "r²SCAN+rVV10": 2.79, "PBEsol": 2.42, "LDA": 2.39, "HSE06": 3.99, "dielectric-dependent hybrid": 4.04}], "agreement": {"margin": 0.02, "all methods": {"on_each_member's_sign": {"agree": 3, "disagree": 0}, "on_each_pair's_order": {"agree": 3, "disagree": 0}}, "PBEsol against r²SCAN+rVV10": {"on_each_member's_sign": {"agree": 3, "disagree": 0}, "on_each_pair's_order": {"agree": 3, "disagree": 0}, "mean_difference": -0.367, "mean_absolute_difference_as_percent_of_the_mean_size": 12.4, "mean_absolute_difference_in_changes_between_members_as_percent_of_their_mean_size": 15.2}, "LDA against r²SCAN+rVV10": {"on_each_member's_sign": {"agree": 3, "disagree": 0}, "on_each_pair's_order": {"agree": 3, "disagree": 0}, "mean_difference": -0.41, "mean_absolute_difference_as_percent_of_the_mean_size": 13.9, "mean_absolute_difference_in_changes_between_members_as_percent_of_their_mean_size": 6.1}, "HSE06 against r²SCAN+rVV10": {"on_each_member's_sign": {"agree": 3, "disagree": 0}, "on_each_pair's_order": {"agree": 3, "disagree": 0}, "mean_difference": 1.22, "mean_absolute_difference_as_percent_of_the_mean_size": 41.1, "mean_absolute_difference_in_changes_between_members_as_percent_of_their_mean_size": 9.1}, "dielectric-dependent hybrid against r²SCAN+rVV10": {"on_each_member's_sign": {"agree": 3, "disagree": 0}, "on_each_pair's_order": {"agree": 3, "disagree": 0}, "mean_difference": 1.3, "mean_absolute_difference_as_percent_of_the_mean_size": 44.0, "mean_absolute_difference_in_changes_between_members_as_percent_of_their_mean_size": 30.3}}}]}